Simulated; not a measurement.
{"formula": "Ag2P2O7", "space_group": "C2/m", "property": "infrared spectrum", "method": {"name": "r²SCAN, from the harmonic vibrations at Γ and the Born charges, with those charges from Berry phases, and with the electronic permittivity in HSE06", "program": "dft", "known_error": "In our tests of r²SCAN on 200 measured infrared and Raman lines of 41 crystals, half of the frequencies were within 1.6% and nine in ten within 7%, soft ones worst, but no intensity was compared with a measurement; none of those tests was on a magnet."}, "notes": ["In our tests HSE06's electronic permittivity was 5% below the measured one in MnO, and 7 to 25% below PBEsol+U's in four oxides.", "By symmetry, the optical modes are 8Ag + 7Bg, seen in Raman spectra alone; and 6Au + 9Bu, seen in infrared spectra alone.", "Only a few kinds of bond are examined in naming a mode's motion, so it may also stretch others.", "The lines are at their harmonic, transverse frequencies. Stability away from Γ wasn't calculated. Intensities are areas, averaged over directions and for a mole of the formula as it's written. A relative one has the largest as 100, and is null where symmetry forbids the line. Brackets give the direction of the field that is absorbed. Only the main shares of the kinetic energy are given.", "The remaining notes are on the crystal's structure and ground state.", "r²SCAN can choose the wrong magnetic order, or give one to a crystal that really has none."], "caution": "The crystal's structure or ground state is in some doubt; see the notes after the results.", "structure": {"cell": {"a": 7.205, "b": 8.866, "c": 4.581, "beta": 107.92}, "sites": [["Ag", "4g", 0, 0.3053, 0], ["P", "4i", 0.1974, 0, 0.4163], ["O", "2c", 0, 0, 0.5], ["O", "4i", 0.3638, 0, 0.7247], ["O", "8j", 0.207, 0.1434, 0.2424]], "relaxed_in": "r²SCAN", "starting_structure": "a calculated one, made by putting other elements into a structure from the Materials Project or the Crystallography Open Database and relaxing it with the learned potential PET-OMat"}, "values": {"infrared_active_lines": 15, "strongest_line_cm-1": 1081, "its_intensity_km_per_mol": 5688, "total_intensity_km_per_mol": 13150, "highest_polar_longitudinal_frequency_cm-1": 1233, "lines": [{"frequency_cm-1": 71, "symmetry": "Au (∥ b)", "relative_intensity": 0, "raman_active": false, "kinetic_energy": "O 93%", "motion": "bends P₂O₇ groups"}, {"frequency_cm-1": 77, "symmetry": "Bg", "relative_intensity": null, "raman_active": true, "kinetic_energy": "Ag 99%"}, {"frequency_cm-1": 79, "symmetry": "Bu (⊥ b)", "relative_intensity": 0, "raman_active": false, "kinetic_energy": "O 75%, Ag 16%", "motion": "bends P₂O₇ groups"}, {"frequency_cm-1": 103, "symmetry": "Bg", "relative_intensity": null, "raman_active": true, "kinetic_energy": "Ag 80%, O 15%"}, {"frequency_cm-1": 115, "symmetry": "Bu (⊥ b)", "relative_intensity": 1, "raman_active": false, "kinetic_energy": "O 56%, Ag 32%"}, {"frequency_cm-1": 130, "symmetry": "Au (∥ b)", "relative_intensity": 2, "raman_active": false, "kinetic_energy": "O 82%", "motion": "bends P₂O₇ groups"}, {"frequency_cm-1": 142, "symmetry": "Ag", "relative_intensity": null, "raman_active": true, "kinetic_energy": "Ag 66%, O 25%"}, {"frequency_cm-1": 171, "symmetry": "Bg", "relative_intensity": null, "raman_active": true, "kinetic_energy": "O 92%", "motion": "turns P₂O₇ groups"}, {"frequency_cm-1": 252, "symmetry": "Ag", "relative_intensity": null, "raman_active": true, "kinetic_energy": "O 65%, Ag 26%"}, {"frequency_cm-1": 254, "symmetry": "Bu (⊥ b)", "relative_intensity": 4, "raman_active": false, "kinetic_energy": "O 49%, Ag 36%, P 16%"}, {"frequency_cm-1": 321, "symmetry": "Ag", "relative_intensity": null, "raman_active": true, "kinetic_energy": "O 95%", "motion": "bends P₂O₇ groups"}, {"frequency_cm-1": 331, "symmetry": "Bg", "relative_intensity": null, "raman_active": true, "kinetic_energy": "O 63%, P 27%", "motion": "stretches Ag–O"}, {"frequency_cm-1": 355, "symmetry": "Au (∥ b)", "relative_intensity": 5, "raman_active": false, "kinetic_energy": "O 58%, Ag 25%, P 17%", "motion": "stretches Ag–O"}, {"frequency_cm-1": 359, "symmetry": "Bu (⊥ b)", "relative_intensity": 0, "raman_active": false, "kinetic_energy": "O 93%", "motion": "bends P₂O₇ groups"}, {"frequency_cm-1": 367, "symmetry": "Ag", "relative_intensity": null, "raman_active": true, "kinetic_energy": "O 78%, P 16%", "motion": "bends P₂O₇ groups"}, {"frequency_cm-1": 369, "symmetry": "Bg", "relative_intensity": null, "raman_active": true, "kinetic_energy": "O 89%", "motion": "stretches Ag–O"}, {"frequency_cm-1": 433, "symmetry": "Au (∥ b)", "relative_intensity": 3, "raman_active": false, "kinetic_energy": "O 98%", "motion": "bends P₂O₇ groups"}, {"frequency_cm-1": 474, "symmetry": "Bu (⊥ b)", "relative_intensity": 3, "raman_active": false, "kinetic_energy": "O 63%, P 34%", "motion": "bends P₂O₇ groups"}, {"frequency_cm-1": 484, "symmetry": "Ag", "relative_intensity": null, "raman_active": true, "kinetic_energy": "O 59%, P 39%", "motion": "bends P₂O₇ groups"}, {"frequency_cm-1": 504, "symmetry": "Bu (⊥ b)", "relative_intensity": 14, "raman_active": false, "kinetic_energy": "O 62%, P 37%", "motion": "bends P₂O₇ groups"}, {"frequency_cm-1": 541, "symmetry": "Bg", "relative_intensity": null, "raman_active": true, "kinetic_energy": "O 82%, P 18%", "motion": "bends P₂O₇ groups"}, {"frequency_cm-1": 552, "symmetry": "Au (∥ b)", "relative_intensity": 4, "raman_active": false, "kinetic_energy": "O 83%, P 17%", "motion": "bends P₂O₇ groups"}, {"frequency_cm-1": 690, "symmetry": "Ag", "relative_intensity": null, "raman_active": true, "kinetic_energy": "P 62%, O 38%", "motion": "stretches P–O symmetrically"}, {"frequency_cm-1": 918, "symmetry": "Bu (⊥ b)", "relative_intensity": 21, "raman_active": false, "kinetic_energy": "O 81%, P 19%", "motion": "stretches P–O"}, {"frequency_cm-1": 971, "symmetry": "Ag", "relative_intensity": null, "raman_active": true, "kinetic_energy": "O 61%, P 39%", "motion": "stretches P–O antisymmetrically"}, {"frequency_cm-1": 1005, "symmetry": "Bu (⊥ b)", "relative_intensity": 57, "raman_active": false, "kinetic_energy": "O 66%, P 34%", "motion": "stretches P–O antisymmetrically"}, {"frequency_cm-1": 1049, "symmetry": "Ag", "relative_intensity": null, "raman_active": true, "kinetic_energy": "O 79%, P 21%", "motion": "stretches P–O"}, {"frequency_cm-1": 1075, "symmetry": "Bu (⊥ b)", "relative_intensity": 14, "raman_active": false, "kinetic_energy": "O 96%", "motion": "stretches P–O antisymmetrically"}, {"frequency_cm-1": 1081, "symmetry": "Au (∥ b)", "relative_intensity": 100, "raman_active": false, "kinetic_energy": "O 58%, P 42%", "motion": "stretches P–O antisymmetrically"}, {"frequency_cm-1": 1096, "symmetry": "Bg", "relative_intensity": null, "raman_active": true, "kinetic_energy": "O 58%, P 42%", "motion": "stretches P–O antisymmetrically"}]}, "ground_state": {"method": "r²SCAN", "program": "dft", "energy_above_hull_meV_per_atom": 9, "magnetic_order": "antiferromagnetic"}, "notes_on_the_results": {"notes": ["The Born charges, as means over directions and each element's atoms, are 2.38 for Ag, 4.92 for P and −2.08 for O. A line's dipole needn't follow from the mean Born charges, since their principal values run from 1.52 to 3.33 for Ag, from 3.68 to 5.97 for P and from −4.39 to −0.89 for O.", "The remaining notes are on the crystal's structure and ground state.", "The crystal lies 9 meV per atom above another structure of this formula, one built by analogy with a form of Pd₂P₂O₇, in space group C2/c.", "Without a U, the gap in r²SCAN of a compound with moments on an open d shell can be several times too narrow."]}, "run_times": {"this_property": ["r²SCAN finite-difference Γ-point phonons with their ground state (22 atoms, 144 k-points, spin-polarised): 12 min on 16 vCPUs (Intel Xeon).", "r²SCAN single point with Berry-phase polarisation, 20 runs (22 atoms, 200 k-points, spin-polarised): 25 s to 2.0 min each on 16 vCPUs, summing to 24 min.", "HSE06 single point (22 atoms, 36 k-points, spin-polarised): 72 s on 16 vCPUs (Intel Xeon).", "HSE06 DFPT permittivity and Born charges with their ground state (22 atoms, 36 k-points, further k-points of its own for the field's response, spin-polarised): 19 min on 32 vCPUs (Intel Xeon).", "Together these used 20 vCPU-hours."]}}